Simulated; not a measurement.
{"formula": "CaYPt4Si4", "space_group": "P4mm", "property": "relaxed structure and formation energy", "method": {"name": "r²SCAN", "program": "our DFT code", "known_error": "On alloys and other crystals with few anions or none in our tests, it missed measured formation enthalpies by 0.05 eV per atom and volumes by 1.5% on average. Its competing phases and elements may have used one too. Put on one zero, their energies agreed within 0.13 meV per atom in nine of ten, but about one magnetic run in fifty ended in another state."}, "notes": ["A learned potential took the relaxation's first steps, and DFT finished it. No distortion of lower symmetry was looked for, except any that an order of spins or orbitals brings, so the crystal may be unstable against one.", "The values with spin–orbit coupling rest on a further run, with no atom moved. All the others leave it out. In our tests on six compounds, our DFT code and VASP differed by 0.01 eV per atom on average in the coupling's effect on the formation energy.", "The hull is built from a list of measured and predicted phases of these elements, in the same method. Most of those were relaxed by a learned potential and then loosely by DFT, which in a few left the potential's cell as it was.", "In our tests the cohesive energies of 22 transition metals missed by 0.4 eV per atom on average, and a compound carries its elements' errors in proportion.", "The states at the Fermi level are averaged over about 0.1 eV.", "A label such as Pt1 counts that element's sites, in the structure's order.", "The formation energy is relative to fcc Ca, hcp Y (ferromagnetic in r²SCAN, unlike the real metal; the moments lower that metal by about 40 meV per Y atom), fcc Pt and diamond Si.", "Our list of phases has no other structure of this formula, so none was compared."], "values": {"formation_energy_eV_per_atom": -1.091, "energy_above_hull_meV_per_atom": 0, "cohesive_energy_eV_per_atom": 5.85, "band_gap_eV": 0.0, "states_at_fermi_level_per_eV_per_atom": 0.41, "unenhanced_sommerfeld_coefficient_mJ_per_K2_per_mol_of_atoms": 0.98, "density_g_per_cm3": 9.82, "volume_Å3_per_atom": 17.27, "magnetic_order": "none", "formation_energy_with_spin_orbit_eV_per_atom": -1.08, "band_gap_with_spin_orbit_eV": 0.0, "states_at_fermi_level_with_spin_orbit_per_eV_per_atom": 0.41, "dimensions_of_bonding": 3, "is_polar": true, "nearest_neighbours_Å": {"Pt–Si": 2.38, "Y–Pt": 3.17, "Ca–Si": 3.19}, "neighbours": {"Ca": "8 Si (4 at 3.19 and 4 at 3.22 Å) and 8 Pt (4 at 3.20 and 4 at 3.27 Å) [1 more Si at 3.80 Å]", "Y": "8 Pt (4 at 3.17 and 4 at 3.28 Å) and 8 Si (4 at 3.18 and 4 at 3.21 Å) [1 more Si at 3.84 Å]", "Pt1": "5 Si (1 at 2.38 and 4 at 2.44 Å) and 4 Y at 3.17 Å", "Pt2": "5 Si at 2.42 Å and 4 Ca at 3.20 Å", "Pt3": "4 Si (2 at 2.45 and 2 at 2.47 Å), 4 Pt at 2.96 Å, 2 Ca at 3.27 Å and 2 Y at 3.28 Å", "Si1": "5 Pt (1 at 2.38 and 4 at 2.45 Å) and 4 Y at 3.21 Å", "Si2": "5 Pt (1 at 2.42 and 4 at 2.47 Å) and 4 Ca at 3.19 Å", "Si3": "4 Pt (2 at 2.42 and 2 at 2.44 Å), 4 Si at 2.96 Å, 2 Y at 3.18 Å and 2 Ca at 3.22 Å"}, "lowest_mixture_of_other_formulas": [{"formula": "CaPt2Si2", "space_group": "P4/nmm", "share_of_atoms": 0.5, "formation_energy_eV_per_atom": -1.013, "structure_is_by_analogy": true}, {"formula": "YPt2Si2", "space_group": "P4/nmm", "share_of_atoms": 0.5, "formation_energy_eV_per_atom": -1.167, "structure_is_from": "the Materials Project"}], "energy_above_that_mixture_meV_per_atom": 0}, "structure": {"cell": {"a": 4.181, "c": 9.881}, "sites": [["Ca", "1a", 0, 0, 0], ["Y", "1b", 0.5, 0.5, 0.4903], ["Pt", "1a", 0, 0, 0.3749], ["Pt", "1b", 0.5, 0.5, 0.1241], ["Pt", "2c", 0.5, 0, 0.7456], ["Si", "1a", 0, 0, 0.6157], ["Si", "1b", 0.5, 0.5, 0.8793], ["Si", "2c", 0.5, 0, 0.2481]], "relaxed_in": "r²SCAN", "before_relaxation": {"source": "a calculated one, made by putting other elements into a structure from the Materials Project or the Crystallography Open Database and relaxing it with the learned potential PET-OMat", "space_group": "P4mm", "cell": {"a": 4.186, "c": 10.003}, "sites": [["Ca", "1a", 0, 0, 0], ["Y", "1b", 0.5, 0.5, 0.4912], ["Pt", "1a", 0, 0, 0.375], ["Pt", "1b", 0.5, 0.5, 0.1248], ["Pt", "2c", 0.5, 0, 0.7453], ["Si", "1a", 0, 0, 0.6132], ["Si", "1b", 0.5, 0.5, 0.8824], ["Si", "2c", 0.5, 0, 0.2493]]}}, "notes_on_the_results": {"notes": ["No lower state came from starting with parallel or opposed spins."]}, "run_times": {"relaxation_and_ground_state": ["The learned potential PET-MAD, first guess at the structure, which DFT may not use (10 atoms): 15 s on 4 vCPUs (AMD EPYC).", "Our DFT code, r²SCAN single point, 10 runs: from 9 s (10 atoms, 64 k-points, spin-polarised) to 60 s (20 atoms, 98 k-points, spin-polarised, light settings) on 4 vCPUs, summing to 3.1 min.", "Our DFT code, r²SCAN single point, 2 runs (20 atoms, spin-polarised, light settings): 13 s (100 k-points) and 29 s (108 k-points) on 16 vCPUs (AMD EPYC).", "Our DFT code, r²SCAN relaxation, 2 runs (10 atoms, 5 steps): 7 s (256 k-points) and 22 s (576 k-points) on 16 vCPUs.", "Our DFT code, r²SCAN single point with band energies (10 atoms, 256 k-points, bands at 144 k-points): 22 s on 4 vCPUs (Intel Xeon 6975P-C).", "Our DFT code, r²SCAN single point with density of states (10 atoms, 147 k-points, 1,176-point k-mesh for the density of states): 19 s on 4 vCPUs (Intel Xeon 6975P-C).", "Our DFT code, r²SCAN+SOC single point with density of states (10 atoms, 147 k-points, 1,176-point k-mesh for the density of states): 26 s on 16 vCPUs (AMD EPYC).", "Together these used 42 vCPU-minutes."]}}